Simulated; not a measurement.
{"formula": "NiAuAl", "space_group": "I4mm", "property": "relaxed structure and formation energy", "method": {"name": "r²SCAN", "program": "our DFT code", "known_error": "On alloys and other crystals with few anions or none in our tests, it missed measured formation enthalpies by 0.05 eV per atom and volumes by 1.5% on average. Its competing phases and elements may have used any of our builds. Put on one zero, their energies agreed within 0.13 meV per atom in nine of ten, but about one magnetic run in fifty ended in another state."}, "notes": ["A learned potential took the relaxation's first steps, and DFT finished it. No distortion of lower symmetry was looked for, except any that an order of spins or orbitals brings, so the crystal may be unstable against one.", "The values with spin–orbit coupling rest on a further run, with no atom moved. All the others leave it out. In our tests on six compounds, our DFT code and VASP differed by 0.01 eV per atom on average in the coupling's effect on the formation energy.", "The hull is built from a list of measured and predicted phases of these elements, in the same method. Most of those were relaxed by a learned potential and then loosely by DFT, which in a few left the potential's cell as it was.", "In our tests the cohesive energies of 22 transition metals missed by 0.4 eV per atom on average, and a compound carries its elements' errors in proportion.", "The states at the Fermi level are averaged over about 0.1 eV.", "The formation energy is relative to ferromagnetic fcc Ni, fcc Au and fcc Al.", "Our list of phases has no other structure of this formula, so none was compared."], "values": {"formation_energy_eV_per_atom": -0.366, "energy_above_hull_meV_per_atom": 85, "cohesive_energy_eV_per_atom": 4.26, "band_gap_eV": 0.0, "states_at_fermi_level_per_eV_per_atom": 0.36, "unenhanced_sommerfeld_coefficient_mJ_per_K2_per_mol_of_atoms": 0.86, "density_g_per_cm3": 11.4, "volume_Å3_per_atom": 13.72, "magnetic_order": "none", "formation_energy_with_spin_orbit_eV_per_atom": -0.38, "band_gap_with_spin_orbit_eV": 0.0, "states_at_fermi_level_with_spin_orbit_per_eV_per_atom": 0.37, "dimensions_of_bonding": 3, "is_polar": true, "nearest_neighbours_Å": {"Ni–Al": 2.43, "Au–Al": 2.7}, "neighbours": {"Ni": "4 Al at 2.43 Å and 5 Au (4 at 2.74 and 1 at 2.81 Å)", "Au": "5 Al (4 at 2.70 and 1 at 2.87 Å), 5 Ni (4 at 2.74 and 1 at 2.81 Å) and 4 Au at 3.02 Å", "Al": "4 Ni at 2.43 Å and 5 Au (4 at 2.70 and 1 at 2.87 Å)"}, "shortest_distances_of_other_pairs_Å": {"Ni–Ni": 3.02, "Al–Al": 3.02}, "lowest_mixture_of_other_formulas": [{"formula": "NiAl", "space_group": "Pm-3m", "share_of_atoms": 0.667, "formation_energy_eV_per_atom": -0.676, "structure_is_from": "the Materials Project"}, {"formula": "Au", "share_of_atoms": 0.333}], "energy_above_that_mixture_meV_per_atom": 85}, "structure": {"cell": {"a": 3.018, "c": 9.042}, "sites": [["Ni", "2a", 0, 0, 0], ["Au", "2a", 0, 0, 0.3105], ["Al", "2a", 0, 0, 0.6283]], "relaxed_in": "r²SCAN", "before_relaxation": {"source": "a calculated one from the Alexandria database", "space_group": "I4mm", "cell": {"a": 3.047, "c": 9.173}, "sites": [["Ni", "2a", 0, 0, 0], ["Au", "2a", 0, 0, 0.3086], ["Al", "2a", 0, 0, 0.6268]]}}, "notes_on_the_results": {"notes": ["No lower state came from starting with parallel spins."]}, "run_times": {"relaxation_and_ground_state": ["The learned potential PET-OMat, first guess at the structure, which DFT may not use (3 atoms): 7 s on 4 vCPUs (Intel Xeon).", "Our DFT code, r²SCAN single point, 4 runs (3 atoms): from 5 s (243 k-points, spin-polarised) to 10 s (800 k-points, spin-polarised, light settings) on 4 vCPUs (AMD EPYC), summing to 27 s.", "Our DFT code, r²SCAN relaxation (3 atoms, 864 k-points, 6 steps): 16 s on 4 vCPUs (AMD EPYC).", "Our DFT code, r²SCAN relaxation (3 atoms, 6,561 k-points, 5 steps): 10 s on 16 vCPUs (AMD EPYC).", "Our DFT code, r²SCAN single point with band energies (3 atoms, 972 k-points, bands at 460 k-points): 14 s on 4 vCPUs (AMD EPYC).", "Our DFT code, r²SCAN single point with density of states (3 atoms, 4,000 k-points): 18 s on 4 vCPUs (AMD EPYC).", "Our DFT code, r²SCAN+SOC single point with density of states (3 atoms, 4,000 k-points): 17 s on 16 vCPUs (AMD EPYC).", "Together these used 13 vCPU-minutes."]}}